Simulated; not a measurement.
{"formula": "As2S3", "space_group": "P2_1/c", "property": "relaxed structure and ground state", "method": {"name": "PBEsol", "program": "dft", "in_general": "The crystal is relaxed with density functional theory in a plane-wave PAW code, using PBEsol, a GGA functional, with spin. DFT starts from a learned potential's guess (PET-MAD or PET-OMat) where that lies near the starting structure, and from the starting structure too where the guess goes far. A few collinear magnetic orders are tried wherever a moment survives, and the relaxation keeps the starting symmetry unless such an order lowers it. All this is at 0 K, for perfectly ordered crystals, without zero-point energy, spin–orbit coupling, a Hubbard U or long-range dispersion forces."}, "values": {"volume_Å3_per_atom": 22.14, "density_g_per_cm3": 3.69, "formation_energy_eV_per_atom": -0.137, "band_gap_eV": 1.46, "least_direct_gap_eV": 1.74, "magnetic_order": "none"}, "structure": {"cell": {"a": 4.052, "b": 9.502, "c": 12.159, "beta": 108.98}, "sites": [["As", "4e", 0.1076, 0.3087, 0.2378], ["As", "4e", 0.3819, 0.176, 0.0136], ["S", "4e", 0.0764, 0.7057, 0.1195], ["S", "4e", 0.1547, 0.097, 0.1547], ["S", "4e", 0.3999, 0.6191, 0.8991]], "relaxed_in": "PBEsol", "starting_structure": "a measured one from the Crystallography Open Database", "before_relaxation": {"space_group": "P2_1/c", "cell": {"a": 4.256, "b": 9.577, "c": 12.191, "beta": 109.75}, "sites": [["As", "4e", 0.098, 0.3083, 0.2353], ["As", "4e", 0.374, 0.1788, 0.0132], ["S", "4e", 0.0634, 0.7065, 0.1223], ["S", "4e", 0.1627, 0.1028, 0.1526], ["S", "4e", 0.3934, 0.6213, 0.9015]]}}, "measured": ["Measured at an unlisted temperature: a = 4.256 Å, b = 9.577 Å, c = 12.191 Å and β = 109.75° (Mullen and Nowacki, Zeitschrift für Kristallographie 136, 48, 1972; COD 9008211). The relaxed volume is 5.3% smaller. In the measured cell, the relaxed fractional coordinates put every atom within 0.08 Å of its measured place."], "notes_on_the_results": {"notes": ["Relaxed As₂S₃: space group P2_1/c, 20 atoms in the primitive cell, 22.14 Å³ per atom, 3.69 g/cm³", "Neighbours: As1 has 3 S (2 at 2.29 and 1 at 2.32 Å) [AsS₃ trigonal pyramid]. As2 has 3 S (1 at 2.26 and 2 at 2.32 Å) [AsS₃ trigonal pyramid]. S1 has 2 As at 2.32 Å (86° apart). S2 has 2 As at 2.29 and 2.32 Å (99° apart). S3 has 2 As at 2.26 and 2.29 Å (102° apart).", "The strongest bonds, judged by their lengths, form layers, and the shortest contact between those is S–S at 3.24 Å.", "DFT ends in this structure both from the starting structure and from a learned potential's guess.", "Formation energy: −0.137 eV per atom, from grey As (space group R-3m) and orthorhombic S₈ (space group Fddd).", "Magnetism: no moments survive from a start with parallel spins.", "Band gap (PBEsol): 1.46 eV, indirect, from a point near k = (0.33, 0, −0.05) to a point near k = (0.07, 0.28, −0.32). The least direct gap is 1.74 eV, at a point near k = (0.25, 0.33, −0.24). Here k is in the reciprocal axes of the conventional cell."]}, "run_times": {"this_calculation": ["PBEsol single point, 2 runs (20 atoms, 20 k-points, spin-polarised): 36 to 86 s each on 4 vCPUs (Intel Xeon).", "PBEsol relaxation, 2 runs (20 atoms): 35 s (84 k-points, 5 steps) and 38 s (20 k-points, 16 steps) on 16 vCPUs.", "PBEsol relaxation, 3 runs (20 atoms): from 55 s (12 k-points, 6 steps) to 1.7 min (20 k-points, 7 steps) on 4 vCPUs (Intel Xeon), summing to 3.7 min.", "PBEsol single point with band energies, 2 runs (20 atoms, 20 k-points): 7 s (bands at 60 k-points) and 17 s (bands at 64 k-points) on 16 vCPUs (AMD EPYC).", "PBEsol single point with band energies (20 atoms, 20 k-points, bands at 15 k-points): 22 s on 4 vCPUs (AMD EPYC).", "Together these used 50 vCPU-minutes."]}}